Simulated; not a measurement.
{"formula": "La3GeC", "space_group": "Pmc2_1", "property": "orbital make-up of the electronic states", "method": {"name": "r²SCAN, with Löwdin's projections of the states", "program": "our DFT code", "known_error": "In our tests on 61 crystals, our DFT code and VASP agreed within 0.05 eV on a centre and 1 point on a share nine times in ten, but another choice of orbitals often changes a share by 10 to 60% of itself, and typically moves a centre by 0.1 eV, or by 0.3 for an early metal's d and 0.7 for a metal's p."}, "notes": ["Our DFT code projects the states on free atoms' orbitals, made orthogonal by Löwdin's method, and our own script averages over energy, so counts and shares are approximate.", "A shell's centre is the mean energy of the middle 80% of its filled states, over all its element's atoms, and its marks are the means around their 10% and 90% points. Its count includes its share of the bonds, so a formally empty shell has one too.", "Energies are from the Fermi level, and states are counted down to −12 eV, or −17 for La 5d, Ge 4s, Ge 4p and C 2p. A shell may have gaps between its marks, so its centre is a mean and needn't be a level. Weight in a distant band can pull a mark far out, and the centre too.", "Densities of states are of both spins, and are converged to about 5%, except beside narrow peaks and in dips. Those at the Fermi level are averaged over about 0.1 eV, so beside a steep edge they take in its tail.", "The rest of the states lies in shells that aren't named, such as most elements' outer s, or in no orbital, as between the atoms. Most metals' empty p shells aren't projected on, so their neighbours' counts and shares take in part of that weight.", "The d shell of La is wide enough to take in part of the neighbours' states, so its weight in the filled states and at the Fermi level can be too high.", "The f shell of La is empty in the free atom, so its count is mixed in from other states, and its weight in the filled states and at the Fermi level depends much on the projection."], "values": {"filled_shells": {"La 5d": {"electrons_per_atom": 2.0, "centre_eV": null, "lower_mark_eV": null, "upper_mark_eV": -0.4}, "La 4f": {"electrons_per_atom": 0.2, "centre_eV": -1.48, "lower_mark_eV": -4.6, "upper_mark_eV": -0.4}, "Ge 4s": {"electrons_per_atom": 1.5, "centre_eV": -7.86, "lower_mark_eV": -8.0, "upper_mark_eV": -7.8}, "Ge 4p": {"electrons_per_atom": 3.1, "centre_eV": -1.73, "lower_mark_eV": -2.6, "upper_mark_eV": -1.1}, "C 2p": {"electrons_per_atom": 3.1, "centre_eV": -1.86, "lower_mark_eV": -3.0, "upper_mark_eV": -0.8}}, "states_at_the_fermi_level_per_eV_per_atom": 0.68, "mean_states_per_eV_per_atom_in_ranges_from_the_fermi_level": {"−1.5 to 0 eV": 0.68, "−0.3 to 0 eV": 0.51, "0 to 0.3 eV": 0.83, "0 to 1.5 eV": 0.93}, "shares_at_the_fermi_level_percent": {"La 5d": 80, "La 4f": 7, "Ge 4p": 4, "C 2p": 4, "the rest": 5}, "states_at_the_fermi_level_per_eV_per_atom_of_its_element": {"La 5d": 0.91, "La 4f": 0.079, "Ge 4s": 0.015, "Ge 4p": 0.14, "C 2p": 0.13}}, "structure": {"cell": {"a": 5.248, "b": 7.172, "c": 7.164}, "sites": [["La", "2a", 0, 0.045, 0], ["La", "2a", 0, 0.4346, 0.39], ["La", "2b", 0.5, 0.2546, 0.7168], ["Ge", "2b", 0.5, 0.2323, 0.2148], ["C", "2a", 0, 0.2596, 0.7115]], "relaxed_in": "r²SCAN", "starting_structure": "a calculated one from the Alexandria database"}, "ground_state": {"method": "r²SCAN", "program": "our DFT code", "energy_above_hull_meV_per_atom": 90, "magnetic_order": "none"}, "notes_on_the_results": {"notes": ["Part of La 5d lies far down, among the s bands, which pull its lower mark down to −7.0 eV, and can pull its centre too, which comes out at −2.09 eV, so neither is given as a value.", "Within 1.5 eV of the Fermi level the density of states, per eV and atom and averaged over about 0.1 eV, is highest (1.43) at +1.40 eV. Within 1.5 eV of the Fermi level it is lowest (0.12) at −0.50 eV."]}, "run_times": {"this_property": ["Our DFT code, r²SCAN single point with density of states (10 atoms, 175 k-points, 1,053-point k-mesh for the density of states): 72 s on 16 vCPUs (Intel Xeon)."]}}